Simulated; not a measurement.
{"formula": "YCo", "space_group": "Cmcm", "property": "core-level shift in X-ray photoemission", "of": {"line": "Y 3d", "reference": "yttrium, in space group 194"}, "method": {"name": "r²SCAN without spin–orbit coupling, with a core electron lifted to the Fermi level on one atom in a supercell of 64 atoms, and the valence electrons relaxed (ΔSCF). Our own script subtracts the reference crystal's result", "program": "VASP 6.6.1", "known_error": "Our only tests on magnets were ten lines of Fe, Co, Ni, NiO, Co₃Sn₂S₂, CuBi₂O₄ and VN (to which r²SCAN gives moments), of which divalent Cu's lay 1.5 eV below the measured one, and the others from 0.7 below to 0.4 above, while in ionic oxides without moments most lines were about 1 eV too high."}, "notes": ["A positive shift is a higher binding energy than the reference's. The initial-state part is from the level's depth in the ground state, and the screening part is positive where the hole is screened less well than in the reference. Satellites, vibrations and surfaces are left out.", "The level's depth is from the crystal's own cell, and the screening part from two runs of the supercell with the same settings, with the hole and without. There the hole's atom is a species of its own, and the others may have softer PAW files.", "The reference was calculated at its measured structure.", "The remaining notes are on the crystal's structure and ground state.", "A real form can lie above another if it is made at high pressure or temperature. DFT can also misrank two forms, as r²SCAN puts rutile above anatase, and hcp Co above bcc.", "r²SCAN puts the magnetic metals Cr, Fe and Co too low in energy beside many of their compounds, so one that has been made can seem unstable, most of all where that element is among its competing phases.", "r²SCAN can give a metal moments that are too large, or that the real one lacks, and can choose the wrong order."], "caution": "Some of these results are doubtful; see the notes after them.", "values": {"binding_energy_shift_eV": null, "counted_from": "the Fermi level", "reference_counted_from": "the Fermi level"}, "structure": {"cell": {"a": 4.108, "b": 10.452, "c": 3.894}, "sites": [["Y", "4c", 0, 0.1431, 0.25], ["Co", "4c", 0, 0.447, 0.25]], "relaxed_in": "r²SCAN", "starting_structure": "a calculated one from the Materials Project"}, "ground_state": {"method": "r²SCAN", "program": "our DFT code", "energy_above_hull_meV_per_atom": 17, "magnetic_order": "antiferromagnetic"}, "repeats": [{"of": "a core-hole calculation", "report": ["Where the record gives no value, any figure that this repeat has for it isn't a value either.", "Our DFT code couldn't repeat the calculation with a hole."], "run_times": {"this_calculation": ["Our DFT code, r²SCAN ΔSCF core-level binding energy from a ground state and a spin-polarised core-hole run, with its SCF unconverged (36 atoms, 3×3×3 k-mesh): 6.5 min on 16 vCPUs (AMD EPYC)."]}}], "notes_on_the_results": {"notes": ["Without any hole, VASP's electrons ended with other moments or a much narrower gap, and so not in the crystal's own state. These numbers are that other state's, and aren't counted as this crystal's values.", "These are the figures that aren't counted. Y: 149.21 eV, which is 6.59 lower than in yttrium: −0.29 from the level's depth in the ground state, and −6.30 from the screening of the hole.", "The spins were started in the crystal's antiferromagnetic order. The reference, yttrium, is calculated with no moments allowed, so any shift includes what the moments themselves do. With the hole, the moments of other atoms changed markedly, which they may have no time to do in photoemission, so the energy may be too low.", "The supercell has few carriers with which to screen the hole, and its Fermi level rises by 0.3 eV, so the energy may be too high by up to that much.", "The remaining notes are on the crystal's structure and ground state.", "The crystal lies 17 meV per atom above another structure of this formula, one from the Materials Project in space group R-3m.", "In its magnetic order, a distortion strains the crystal by up to 0.6%, which is averaged out in the structure that is given."]}, "run_times": {"this_property": ["Its runs, timed or not, include those on its reference."]}}